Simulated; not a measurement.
{"formula": "CaLaAlO4", "space_group": "I4mm", "property": "refractive index and optical absorption", "method": {"name": "r²SCAN by independent particles, moved to HSE06's gap, without excitons, local fields, phonons or spin–orbit coupling", "program": "dft", "known_error": "In our tests on 54 crystals with direct gaps over 1.2 eV, it missed the refractive index measured below the gap by 3% on average, while Abbe numbers were about a quarter too high, and absorption near the edge was often only half the measured."}, "notes": ["r²SCAN misplaces the f levels of La, so the transitions from or to them are unreliable.", "Coordinates of k are in the reciprocal axes of the conventional cell.", "The remaining notes are on the crystal's structure and ground state.", "The gap in r²SCAN is typically 20 to 30% too narrow, by our tests."], "values": {"refractive_index_at_long_wavelengths": 1.93, "electronic_permittivity": 3.74, "refractive_index_at_589_nm": 1.96, "refractive_index_at_589_nm_by_polarisation": {"across c": 1.95, "along c": 1.98}, "birefringence_at_long_wavelengths": 0.03, "birefringence_at_589_nm": 0.031, "abbe_number": 47, "onset_of_direct_absorption_at_1_per_μm_eV": 5.41, "onset_above_band_gap_eV": 0.93, "onset_of_direct_absorption_at_10_per_μm_eV": 6.42, "direct_absorption_at_589_nm_per_μm": 0, "efficiency_of_an_ideal_solar_cell_0.5_μm_thick_by_direct_absorption_percent": 0.0}, "structure": {"cell": {"a": 3.701, "c": 12.346}, "sites": [["Ca", "2a", 0, 0, 0], ["La", "2a", 0, 0, 0.2844], ["Al", "2a", 0, 0, 0.6285], ["O", "2a", 0, 0, 0.4765], ["O", "2a", 0, 0, 0.8103], ["O", "4b", 0, 0.5, 0.1407]], "relaxed_in": "r²SCAN", "starting_structure": "a calculated one, made by putting other elements into a structure from the Materials Project or the Crystallography Open Database and relaxing it with the learned potential PET-OMat"}, "ground_state": {"method": "r²SCAN", "program": "dft", "energy_above_hull_meV_per_atom": 29, "magnetic_order": "none"}, "notes_on_the_results": {"notes": ["Every transition is moved up by 1.04 eV, which makes the least direct gap 4.93 eV, as in HSE06. The band gap in HSE06 is 4.48 eV, and without phonons nothing is absorbed between the two.", "The transition across r²SCAN's least direct gap, at the zone-boundary point k = (0, 0, 1), is weak: its Kane energy 2|p|²/m is 0.26 eV, as a mean over polarisations (0.39 across c and 0.00 along c). That is summed over the 2 transitions within about 0.03 eV of the lowest. The first transition at that point whose mean Kane energy is 1 eV or more lies 1.23 eV higher.", "Direct absorption that is under 1 per μm, but can still matter in a thick piece, begins at the least direct gap of 4.93 eV.", "Some polarisation reaches 1 per μm at 5.32 eV, and at 5.95 eV all of them do, a spread of 0.63 eV. By axis, it is first reached at 5.32 eV across c and 5.95 eV along c.", "Up to 12 eV, the mean ε₂, smoothed, has peaks of 3.4 at 7.0 eV, 4.5 at 8.2 eV and 6.8 at 9.8 eV.", "The onsets share the error of HSE06's gap. In our tests on crystals other than halides to which it gave 4 to 6 eV, HSE06 missed 14 measured band gaps by 0.4 eV on average, nearly always too narrow, and 28 edges of absorption by as much, either way."]}, "run_times": {"this_property": ["HSE06 single point with band energies (7 atoms, 75 k-points, bands at 4 k-points): 19 s on 16 vCPUs (AMD EPYC).", "r²SCAN single point with independent-particle optics, 2 runs (7 atoms, 243 k-points): 11 s (1 k-point for the optics, 30 empty bands) and 61 s (37 empty bands) on 4 vCPUs (AMD EPYC).", "Together these used 9.9 vCPU-minutes."]}}